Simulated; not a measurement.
{"formula": "YAg3", "space_group": "I4/mmm", "property": "plasma frequency and Fermi velocity", "method": {"name": "r²SCAN", "program": "The DFT code and BoltzTraP2 26.3.1", "known_error": "In our tests on 28 metals, its plasma frequencies missed the measured ones by 13% in the median and were mostly too high, most of all in the magnets Fe and FeSn, at 1.7 and 2.6 times the measured."}, "notes": ["BoltzTraP2 interpolated the bands from 4641 irreducible k-points. The sums over the Fermi surface are at 300 K, without spin–orbit coupling. The plasma frequency is Drude's, unscreened. All electrons are taken to have one mean free path λ, which isn't calculated. Correlations that make electrons heavier are left out."], "values": {"plasma_frequency_eV": 5.09, "rms_fermi_velocity_1e5_m_per_s": 6.08, "resistivity_times_mean_free_path_1e-16_ohm_m2": 12.7, "lowest_plasma_frequency_eV": 4.15, "highest_plasma_frequency_eV": 5.49, "resistivity_times_mean_free_path_along_best_axis_1e-16_ohm_m2": 11.1, "resistivity_times_mean_free_path_along_worst_axis_1e-16_ohm_m2": 17.8}, "structure": {"cell": {"a": 4.432, "c": 8.199}, "sites": [["Y", "2a", 0, 0, 0], ["Ag", "2b", 0, 0, 0.5], ["Ag", "4d", 0, 0.5, 0.25]], "relaxed_in": "r²SCAN", "starting_structure": "a calculated one from the Materials Project"}, "ground_state": {"method": "r²SCAN", "program": "dft", "energy_above_hull_meV_per_atom": 52, "magnetic_order": "none"}, "notes_on_the_results": {"notes": ["The plasma frequency is 5.49 eV in the ab plane and 4.15 along c, with a root mean square of 5.09. On their own k-mesh, these sums have 0.54 states per eV and atom at the Fermi level.", "The resistivity times λ is 11.1 × 10⁻¹⁶ Ω m² in the ab plane and 17.8 along c, with a harmonic mean of 12.7.", "The remaining notes are on the crystal's structure and ground state.", "Another structure of this formula, one built by analogy with a form of YAu₃, in space group Pmmn, lies 40 meV per atom below the crystal."]}, "run_times": {"this_property": ["r²SCAN single point with band energies, 5 runs (4 atoms, 600 k-points): from 9 s (bands at 100 k-points) to 18 s (bands at 320 k-points) on 4 vCPUs (Intel Xeon), summing to 61 s.", "r²SCAN single point with band energies, 4 runs (4 atoms, 600 k-points): from 13 s to 17 s (both of those: bands at 1,547 k-points) on 16 vCPUs (Intel Xeon), summing to 58 s.", "BoltzTraP2, band interpolation and Boltzmann transport, 3 runs (4 atoms, 4 bands): from 7 s (100 irreducible k-points) to 17 s (1,590 irreducible k-points) on 4 vCPUs (AMD EPYC), summing to 31 s.", "BoltzTraP2, band interpolation and Boltzmann transport (4 atoms, 4 bands, 4,641 irreducible k-points): 81 s on 32 vCPUs (AMD EPYC).", "Together these used 65 vCPU-minutes."]}}